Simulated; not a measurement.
{"formula": "Ca3ZnMnO6", "space_group": "R-3c", "property": "band gap and magnetic moments under pressure", "method": {"name": "r²SCAN+U (U = 1.7 eV on Mn), from cells of slightly less and more volume with the shape and atoms relaxed, at 0 K", "program": "dft", "known_error": "In our tests of r²SCAN on nine mostly stiff crystals without moments, the gap's dE/d ln V was on average 1.0 eV from the measured one and its dE/dP 7 meV per GPa, though a soft crystal's error per GPa can be many times that, and those tests say nothing of a magnet's slopes."}, "notes": ["The remaining notes are on the crystal's structure and ground state.", "In our tests on oxides, the gap in r²SCAN with a U missed measured ones by 0.5 eV on average, and was about as often too wide as too narrow.", "r²SCAN+U can choose the wrong magnetic order, or give one to a crystal that really has none."], "structure": {"cell": {"a": 9.116, "c": 10.589}, "sites": [["Ca", "18e", 0.3623, 0, 0.25], ["Zn", "6a", 0, 0, 0.25], ["Mn", "6b", 0, 0, 0], ["O", "36f", 0.0248, 0.1787, 0.3924]], "relaxed_in": "r²SCAN+U (U = 1.7 eV on Mn)", "starting_structure": "a calculated one from the Materials Project"}, "values": {"gap_slope_with_pressure_meV_per_GPa": 15.9, "gap_slope_with_log_volume_eV": -2.15, "least_direct_gap_slope_with_log_volume_eV": -2.49, "log_moment_slope_with_log_volume": 0.29, "hydrostatic_bulk_modulus_GPa": 135}, "ground_state": {"method": "r²SCAN+U", "program": "dft", "energy_above_hull_meV_per_atom": 0, "band_gap_eV": 3.02, "magnetic_order": "antiferromagnetic"}, "notes_on_the_results": {"notes": ["With 2% less and more volume (steps of 0.02 in ln V), and the shape and atoms relaxed, in the same magnetic order, the pressure changes by +2.82 and −2.58 GPa, which is a bulk modulus of 135 GPa. Each 1% of volume changes a by 0.36% and c by 0.27%.", "The r²SCAN+U gap changes by +43 meV when squeezed and by −43 meV when stretched, so dE/d ln V is −2.15 eV and dE/dP is 15.9 meV per GPa.", "The least direct gap changes by +50 meV when squeezed and by −50 meV when stretched, so its dE/d ln V is −2.49 eV and its dE/dP is 18.4 meV per GPa.", "The integral of the spin density's size, which is 0.31 μB per atom, changes by −0.57% when squeezed and by +0.58% when stretched, so d ln m/d ln V is 0.29."]}, "run_times": {"this_property": ["r²SCAN+U relaxation in a fixed cell, 5 runs (22 atoms, 175 k-points, spin-polarised): from 19 s (1 step) to 22 s (3 steps) on 16 vCPUs (AMD EPYC), summing to 1.8 min.", "r²SCAN+U single point with band energies, 3 runs (22 atoms, 175 k-points, bands at 36 k-points, spin-polarised): 16 to 21 s each on 16 vCPUs (AMD EPYC), summing to 55 s.", "Together these used 43 vCPU-minutes."]}}